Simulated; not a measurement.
{"formula": "Bi2PdO4", "space_group": "P4/ncc", "property": "phonon spectrum", "method": {"name": "harmonic phonons by finite displacements in r²SCAN", "program": "The DFT code for the forces and phonopy 4.13 for the interpolation, with our own scripts for the force constants and sums", "known_error": "In our tests of r²SCAN on insulators without moments, the highest optical frequency at Γ, without any longitudinal shift, was typically 1.3% from the measured one (91 crystals) and the entropy at 298 K 1.2% (62), with nine in ten within about 6 and 4%, but one soft polar mode was 30% too low."}, "notes": ["The force constants are from frozen waves at 6 distinct wavevectors, on a superlattice that is at least 11 Å across. The softest waves were calculated again with more k-points.", "The sums over the modes are given whether or not the crystal survives to each temperature, and leave out anharmonicity and thermal expansion.", "An instability between the calculated wavevectors could be missed, as could a weak one to a uniform strain.", "The Debye temperature is that of a Debye spectrum with the same mean frequency, and can lie far from the usual one, which rests on the sound waves.", "The dispersion's lines are in the reciprocal axes of the conventional cell, and run from Γ up to the wave that doubles the primitive cell. A point with * is interpolated, which is least sure for the lowest branches, and can make a real mode imaginary. Without the LO–TO splitting, its longitudinal modes may be too low at ζ = 0, and any interpolated point is less sure.", "The vibrations are calculated without spin–orbit coupling, which can shift them with such heavy atoms."], "caution": "Some of these results are doubtful; see the notes after them.", "structure": {"origin_choice": 2, "cell": {"a": 8.654, "c": 5.948}, "sites": [["Bi", "8f", 0.0787, 0.9213, 0.25], ["Pd", "4c", 0.25, 0.25, 0.0811], ["O", "16g", 0.0432, 0.1406, 0.0879]], "relaxed_in": "r²SCAN", "starting_structure": "a measured one from the Crystallography Open Database"}, "values": {"has_imaginary_modes": false, "highest_frequency_cm-1": 604, "optical_frequencies_at_gamma_cm-1": [40, 40, 45, 63, 67, 70, 70, 75, 77, 79, 79, 90, 92, 102, 102, 115, 123, 123, 125, 126, 126, 132, 144, 144, 144, 159, 159, 165, 169, 171, 171, 184, 184, 201, 201, 211, 248, 265, 283, 283, 290, 290, 291, 291, 292, 301, 301, 314, 339, 379, 391, 392, 406, 406, 406, 408, 408, 421, 454, 472, 472, 477, 477, 477, 480, 481, 496, 508, 508, 514, 514, 522, 522, 528, 539, 543, 565, 567, 584, 584, 584], "frequencies_at_zone_boundary_cm-1": {"X": [27, 27, 40, 40, 53, 53, 55, 55, 65, 65, 73, 73, 78, 78, 85, 85, 104, 104, 116, 116, 118, 118, 127, 127, 128, 128, 161, 161, 161, 161, 165, 165, 175, 175, 179, 179, 211, 211, 234, 234, 276, 276, 284, 284, 293, 293, 297, 297, 309, 309, 321, 321, 397, 397, 399, 399, 402, 402, 408, 408, 450, 450, 462, 462, 481, 481, 489, 489, 496, 496, 510, 510, 513, 513, 528, 528, 538, 538, 554, 554, 574, 574, 592, 592], "M": [29, 29, 36, 36, 48, 48, 51, 51, 57, 57, 64, 64, 69, 69, 102, 102, 106, 106, 110, 110, 113, 113, 126, 126, 143, 143, 157, 157, 158, 158, 162, 162, 168, 168, 187, 187, 197, 197, 249, 249, 280, 280, 287, 287, 288, 288, 292, 292, 324, 324, 325, 325, 387, 387, 400, 400, 407, 407, 417, 417, 450, 450, 466, 466, 475, 475, 483, 483, 510, 510, 513, 513, 516, 516, 526, 526, 526, 526, 540, 540, 571, 571, 603, 603], "Z": [43, 43, 43, 43, 56, 56, 63, 63, 64, 64, 64, 64, 84, 84, 95, 95, 114, 114, 114, 114, 123, 123, 136, 136, 138, 138, 153, 153, 158, 158, 158, 158, 169, 169, 169, 169, 257, 257, 257, 257, 266, 266, 276, 276, 286, 286, 287, 287, 287, 287, 294, 294, 398, 398, 424, 424, 424, 424, 433, 433, 457, 457, 474, 474, 475, 475, 475, 475, 494, 494, 494, 494, 496, 496, 531, 531, 559, 559, 562, 562, 562, 562, 562, 562], "R": [48, 48, 48, 48, 56, 56, 56, 56, 71, 71, 71, 71, 76, 76, 76, 76, 125, 125, 125, 125, 127, 127, 127, 127, 139, 139, 139, 139, 164, 164, 164, 164, 168, 168, 168, 168, 263, 263, 263, 263, 271, 271, 271, 271, 280, 280, 280, 280, 295, 295, 295, 295, 408, 408, 408, 408, 435, 435, 435, 435, 464, 464, 464, 464, 473, 473, 473, 473, 486, 486, 486, 486, 528, 528, 528, 528, 558, 558, 558, 558, 562, 562, 562, 562], "A": [49, 49, 49, 49, 51, 51, 51, 51, 57, 57, 57, 57, 90, 90, 90, 90, 116, 116, 116, 116, 130, 130, 130, 130, 142, 142, 142, 142, 153, 153, 153, 153, 173, 173, 173, 173, 267, 267, 267, 267, 273, 273, 273, 273, 282, 282, 282, 282, 293, 293, 293, 293, 407, 407, 407, 407, 436, 436, 436, 436, 467, 467, 467, 467, 473, 473, 473, 473, 493, 493, 493, 493, 520, 520, 520, 520, 555, 555, 555, 555, 566, 566, 566, 566]}, "dispersion_cm-1": {"(ζ, 0, 0)": {"ζ = 0": [0, 0, 0, 40, 40, 45, 63, 67, 70, 70, 75, 77, 79, 79, 90, 92, 102, 102, 115, 123, 123, 125, 126, 126, 132, 144, 144, 144, 159, 159, 165, 169, 171, 171, 184, 184, 201, 201, 211, 248, 265, 283, 283, 290, 290, 291, 291, 292, 301, 301, 314, 339, 379, 391, 392, 406, 406, 406, 408, 408, 421, 454, 472, 472, 477, 477, 477, 480, 481, 496, 508, 508, 514, 514, 522, 522, 528, 539, 543, 565, 567, 584, 584, 584], "ζ = 1/4*": [14, 25, 26, 36, 44, 45, 63, 64, 66, 68, 73, 74, 78, 81, 85, 91, 101, 107, 111, 117, 122, 124, 124, 129, 129, 133, 151, 156, 162, 164, 166, 166, 169, 171, 183, 188, 204, 214, 215, 243, 268, 281, 283, 287, 289, 292, 298, 298, 299, 304, 314, 335, 386, 393, 395, 404, 405, 405, 407, 408, 431, 457, 466, 467, 478, 482, 483, 486, 492, 496, 507, 510, 511, 513, 517, 531, 534, 542, 545, 555, 568, 581, 586, 596], "ζ = 1/2": [27, 27, 40, 40, 53, 53, 55, 55, 65, 65, 73, 73, 78, 78, 85, 85, 104, 104, 116, 116, 118, 118, 127, 127, 128, 128, 161, 161, 161, 161, 165, 165, 175, 175, 179, 179, 211, 211, 234, 234, 276, 276, 284, 284, 293, 293, 297, 297, 309, 309, 321, 321, 397, 397, 399, 399, 402, 402, 408, 408, 450, 450, 462, 462, 481, 481, 489, 489, 496, 496, 510, 510, 513, 513, 528, 528, 538, 538, 554, 554, 574, 574, 592, 592]}, "(ζ, ζ, 0)": {"ζ = 0": [0, 0, 0, 40, 40, 45, 63, 67, 70, 70, 75, 77, 79, 79, 90, 92, 102, 102, 115, 123, 123, 125, 126, 126, 132, 144, 144, 144, 159, 159, 165, 169, 171, 171, 184, 184, 201, 201, 211, 248, 265, 283, 283, 290, 290, 291, 291, 292, 301, 301, 314, 339, 379, 391, 392, 406, 406, 406, 408, 408, 421, 454, 472, 472, 477, 477, 477, 480, 481, 496, 508, 508, 514, 514, 522, 522, 528, 539, 543, 565, 567, 584, 584, 584], "ζ = 1/4*": [15, 20, 37, 43, 45, 45, 60, 62, 64, 66, 67, 70, 73, 74, 89, 96, 105, 108, 110, 113, 120, 121, 123, 128, 131, 139, 152, 158, 162, 163, 163, 167, 169, 173, 178, 191, 198, 211, 230, 245, 272, 281, 285, 287, 287, 289, 293, 301, 308, 310, 318, 332, 386, 397, 397, 400, 404, 406, 407, 413, 436, 458, 468, 469, 473, 475, 484, 490, 493, 503, 510, 511, 512, 512, 521, 528, 533, 542, 548, 549, 572, 573, 588, 602], "ζ = 1/2": [29, 29, 36, 36, 48, 48, 51, 51, 57, 57, 64, 64, 69, 69, 102, 102, 106, 106, 110, 110, 113, 113, 126, 126, 143, 143, 157, 157, 158, 158, 162, 162, 168, 168, 187, 187, 197, 197, 249, 249, 280, 280, 287, 287, 288, 288, 292, 292, 324, 324, 325, 325, 387, 387, 400, 400, 407, 407, 417, 417, 450, 450, 466, 466, 475, 475, 483, 483, 510, 510, 513, 513, 516, 516, 526, 526, 526, 526, 540, 540, 571, 571, 603, 603]}, "(0, 0, ζ)": {"ζ = 0": [0, 0, 0, 40, 40, 45, 63, 67, 70, 70, 75, 77, 79, 79, 90, 92, 102, 102, 115, 123, 123, 125, 126, 126, 132, 144, 144, 144, 159, 159, 165, 169, 171, 171, 184, 184, 201, 201, 211, 248, 265, 283, 283, 290, 290, 291, 291, 292, 301, 301, 314, 339, 379, 391, 392, 406, 406, 406, 408, 408, 421, 454, 472, 472, 477, 477, 477, 480, 481, 496, 508, 508, 514, 514, 522, 522, 528, 539, 543, 565, 567, 584, 584, 584], "ζ = 1/4*": [20, 20, 45, 49, 49, 54, 63, 63, 65, 65, 74, 74, 74, 81, 88, 105, 105, 111, 119, 121, 121, 122, 129, 131, 136, 138, 149, 149, 152, 161, 161, 168, 168, 168, 179, 179, 227, 227, 233, 264, 271, 271, 272, 281, 281, 283, 286, 291, 296, 305, 305, 321, 392, 397, 397, 405, 407, 412, 439, 442, 442, 451, 459, 459, 475, 476, 477, 477, 488, 500, 500, 504, 504, 504, 528, 536, 544, 544, 548, 562, 564, 577, 577, 577], "ζ = 1/2": [43, 43, 43, 43, 56, 56, 63, 63, 64, 64, 64, 64, 84, 84, 95, 95, 114, 114, 114, 114, 123, 123, 136, 136, 138, 138, 153, 153, 158, 158, 158, 158, 169, 169, 169, 169, 257, 257, 257, 257, 266, 266, 276, 276, 286, 286, 287, 287, 287, 287, 294, 294, 398, 398, 424, 424, 424, 424, 433, 433, 457, 457, 474, 474, 475, 475, 475, 475, 494, 494, 494, 494, 496, 496, 531, 531, 559, 559, 562, 562, 562, 562, 562, 562]}}, "density_of_states": {"bin_width_cm-1": 40, "percent_of_modes": [2, 14, 7, 11, 8, 2, 7, 9, 1, 3, 6, 8, 8, 8, 5, 0]}, "mean_frequency_cm-1": 285, "mean_frequency_by_element_cm-1": {"Bi": 104, "Pd": 200, "O": 396}, "debye_temperature_of_the_mean_frequency_K": 546, "widest_gap_cm-1": 40, "branch_groups": [{"branches": 36, "range_cm-1": [0, 191], "kinetic_energy_percent": {"Bi": 63, "Pd": 26, "O": 11}}, {"branches": 16, "range_cm-1": [197, 339], "kinetic_energy_percent": {"O": 89}}, {"branches": 32, "range_cm-1": [379, 604], "kinetic_energy_percent": {"O": 93}}], "zero_point_energy_meV_per_atom": 52.9, "vibrational_free_energy_meV_per_atom": {"50 K": 52, "100 K": 49, "200 K": 35, "298 K": 12, "600 K": -97, "1000 K": -299}, "vibrational_entropy_J_per_K_mol_atoms": {"50 K": 3.5, "100 K": 9.0, "200 K": 18.6, "298 K": 26.2, "600 K": 41.9, "1000 K": 54.2}, "isochoric_heat_capacity_J_per_K_mol_atoms": {"50 K": 5.5, "100 K": 10.6, "200 K": 17.3, "298 K": 20.6, "600 K": 23.7, "1000 K": 24.5}, "isochoric_specific_heat_at_298_K_J_per_g_K": 0.245, "mean_on_site_force_constant_N_per_m": {"Bi": 204, "Pd": 356, "O": 164}, "rms_displacement_along_one_axis_at_298_K_Å": {"Bi": 0.094, "Pd": 0.079, "O": 0.102}, "rms_displacement_along_one_axis_at_0_K_Å": {"Bi": 0.033, "Pd": 0.034, "O": 0.058}, "rms_displacement_by_axis_at_298_K_Å": {"Bi": {"c": 0.091, "perpendicular to c": 0.095}, "Pd": {"c": 0.075, "perpendicular to c": 0.082}, "O": {"c": 0.103, "perpendicular to c": 0.101}}}, "ground_state": {"method": "r²SCAN", "program": "dft", "energy_above_hull_meV_per_atom": 0, "magnetic_order": "none"}, "notes_on_the_results": {"notes": ["With so small a gap the electrons are smeared by 0.15 eV, as a metal's are, which can put some of them across it.", "The band gap in r²SCAN is too small for Born charges, so the LO–TO splitting is left out near Γ, and the top of each band of modes may be too low. So may the highest frequency, and any gap between the bands may be too wide or not be real.", "The zone's boundary is listed only where a wave doubles the cell. The softest mode there has 80% of its kinetic energy on Bi and 10% on O, and moves the atoms mostly along c.", "The remaining notes are on the crystal's structure and ground state.", "The ground state's band edges weren't searched for again with spin–orbit coupling, so its gap with that may be too wide.", "In r²SCAN, a gap as narrow as this crystal's is often half the real one, or less."]}, "run_times": {"this_property": ["r²SCAN single point, 73 runs: from 17 s (28 atoms, 128 k-points) to 9.3 min (56 atoms, 192 k-points) on 16 vCPUs, summing to 4.5 h.", "phonopy, phonon spectrum and thermal properties from given force constants (28 atoms): 3 s on 4 vCPUs (AMD EPYC).", "phonopy, phonon density of states from given force constants (28 atoms): 2 s on 4 vCPUs (AMD EPYC).", "phonopy, phonon dispersion from given force constants (28 atoms): 2 s on 4 vCPUs (AMD EPYC).", "Together these used 72 vCPU-hours."]}}